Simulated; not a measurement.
{"material": "NiAl(110) on Pt₂Si(100) (ThH₂ structure)", "family": "metal films on ceramics with which they would react", "design": {"metal": "NiAl(110)", "substrate": "Pt2Si(100)"}, "interface": "NiAl(110) on Pt₂Si(100) (ThH₂ structure)", "metal_structure": "caesium chloride", "model": "A clean film on a clean face, at 0 K. It is strained to a common cell with at least six of its atoms to a layer, and never to a smaller one or a multiple of that, even where the two lattices match, so it usually meets the face at many different sites. The work of adhesion is the work to part them, or twice the metal's surface energy if that is less. The contact angle follows from it by the Young–Dupré equation.", "method": "r²SCAN+rVV10 with PAW at 450 eV, in the DFT code. The learned potential PET-MAD searched for the face's reconstruction and the film's placing, and DFT relaxed the lowest that it found, with the ceramic's lower half held and the film's outer layers rigid. There is no dipole correction. Each material's crystal and surface energy, and an insulator's band edges, were calculated once beforehand, and aren't among this design's timed runs.", "check_against_measurements": {"summary": "This method failed its check. On 45 pairs that would react, changes in the work of adhesion were 1.3 J/m² from those of liquid drops, mostly read at second hand, where 0.45 was allowed and predicting none gives 0.94. Under half of the large changes had the right sign. The drops' works were divided by 0.78, for temperature. A real drop lies on the products of its reaction, while this film lies on the unreacted crystal. The angle was not scored, and the height and any barrier are unchecked.", "properties": {}}, "warnings": ["The film is perfectly ordered, and none of its elements is let gather at a face. Its contact angle is only formal."], "work_of_adhesion_J_per_m2": 3.39, "work_to_part_J_per_m2": 3.39, "work_to_part_before_sides_relax_J_per_m2": 3.72, "work_to_part_by_PET_MAD_J_per_m2": 2.75, "given_back_as_sides_relax_J_per_m2": {"film": 0.14, "ceramic": 0.19}, "contact_angle_degrees": 46, "metal_surface_energy_J_per_m2": 2.0, "ceramic_surface_energy_mean_of_both_faces_J_per_m2": 2.01, "first_layer_above_highest_ceramic_atom_angstrom": 2.0, "first_layer_to_nearest_ceramic_atom": {"Al–Pt": {"least_angstrom": 2.51, "mean_angstrom": 2.55, "film_atoms": 6, "film_atoms_near_the_least": 6, "near_means_within_angstrom": 0.35}, "Al–Si": {"least_angstrom": 2.67, "mean_angstrom": 2.99, "film_atoms": 6, "film_atoms_near_the_least": 5, "near_means_within_angstrom": 0.35}, "Ni–Pt": {"least_angstrom": 2.49, "mean_angstrom": 2.61, "film_atoms": 6, "film_atoms_near_the_least": 6, "near_means_within_angstrom": 0.35}, "Ni–Si": {"least_angstrom": 2.43, "mean_angstrom": 2.88, "film_atoms": 6, "film_atoms_near_the_least": 4, "near_means_within_angstrom": 0.35}}, "in_the_top_angstrom_of_a_cell_of_the_bare_face": "1 Si and 2 Pt", "area_angstrom2": 70.0, "film_principal_strains": [0.0382, -0.0263], "angle_as_laid_between_film_shortest_in_plane_bond_and_face_shortest_repeat_degrees": 37.0, "k_mesh": [4, 3, 1], "crystals": ["Pt₂Si is indexed in I4/mmm, with a = 3.935 Å, c = 5.933 Å, as DFT relaxed it. It started from the Crystallography Open Database's entry 1539010, which PET-MAD relaxed first.", "NiAl is indexed in Pm-3m, with a = 2.857 Å, as DFT relaxed it. It started from the Crystallography Open Database's entry 9008802, which PET-MAD relaxed first."], "structure_relaxed_by_PET_MAD": {"cell_angstrom": [[3.935, 5.933, 0.0], [-7.869, 5.933, 0.0], [0.0, 0.0, 27.21]], "elements": ["Pt", "Pt", "Pt", "Pt", "Pt", "Pt", "Si", "Si", "Si", "Pt", "Pt", "Pt", "Pt", "Pt", "Pt", "Si", "Si", "Si", "Pt", "Pt", "Pt", "Pt", "Pt", "Pt", "Si", "Si", "Si", "Pt", "Pt", "Pt", "Pt", "Pt", "Pt", "Si", "Si", "Si", "Pt", "Pt", "Pt", "Pt", "Pt", "Pt", "Si", "Si", "Si", "Al", "Al", "Al", "Al", "Al", "Al", "Ni", "Ni", "Ni", "Ni", "Ni", "Ni", "Al", "Al", "Al", "Al", "Al", "Al", "Ni", "Ni", "Ni", "Ni", "Ni", "Ni", "Al", "Al", "Al", "Al", "Al", "Al", "Ni", "Ni", "Ni", "Ni", "Ni", "Ni", "Al", "Al", "Al", "Al", "Al", "Al", "Ni", "Ni", "Ni", "Ni", "Ni", "Ni"], "positions_angstrom": [[-5.905, 4.548, 5.615], [1.964, 4.548, 5.615], [-1.97, 4.548, 5.615], [-1.97, 7.312, 5.616], [-5.905, 7.312, 5.616], [1.964, 7.312, 5.616], [-3.938, 5.931, 5.5], [3.931, 5.931, 5.5], [-0.003, 5.931, 5.5], [-3.936, 7.428, 7.544], [-0.002, 1.495, 7.544], [-0.002, 7.428, 7.544], [-3.936, 10.369, 7.544], [-0.002, 4.436, 7.544], [-3.936, 4.436, 7.544], [-1.969, 8.898, 7.466], [1.966, 2.966, 7.466], [-1.969, 2.966, 7.466], [-5.902, 4.45, 9.503], [1.967, 4.45, 9.503], [-1.967, 4.45, 9.503], [-1.967, 7.416, 9.503], [-5.902, 7.416, 9.503], [-1.967, 1.483, 9.503], [-3.935, 5.933, 9.503], [0.0, 0.0, 9.503], [-0.0, 5.933, 9.503], [-3.935, 7.37, 11.522], [-0.05, 1.445, 11.502], [0.032, 7.492, 11.439], [-3.969, 10.302, 11.438], [0.045, 4.481, 11.503], [-3.935, 4.496, 11.524], [-1.966, 8.9, 11.499], [1.935, 2.889, 11.525], [-1.939, 3.042, 11.524], [-5.98, 4.415, 13.463], [1.991, 4.263, 13.546], [-1.904, 4.595, 13.526], [-1.89, 7.453, 13.461], [-5.974, 7.269, 13.523], [1.934, 7.603, 13.545], [-3.936, 5.941, 13.606], [3.786, 5.823, 13.399], [0.144, 6.036, 13.4], [-3.321, 12.96, 15.681], [-7.253, 15.752, 15.534], [-5.913, 11.871, 15.624], [-8.512, 19.863, 15.534], [-9.848, 14.836, 15.546], [-4.574, 16.726, 15.689], [-2.625, 15.294, 15.819], [-6.63, 18.214, 15.662], [-5.27, 14.39, 15.813], [-3.916, 10.46, 15.517], [-9.134, 17.4, 15.666], [-7.906, 13.28, 15.512], [-3.948, 14.838, 17.728], [-7.881, 17.806, 17.675], [-6.605, 13.83, 17.662], [-1.289, 15.846, 17.666], [-10.502, 16.823, 17.63], [-5.262, 18.787, 17.63], [-1.948, 13.366, 17.666], [-5.946, 16.311, 17.666], [-4.607, 12.354, 17.658], [-7.208, 20.297, 17.605], [-8.556, 15.312, 17.603], [-3.283, 17.324, 17.662], [-3.291, 12.859, 19.69], [-7.225, 15.825, 19.69], [-5.914, 11.87, 19.69], [-8.537, 19.781, 19.69], [-9.848, 14.837, 19.69], [-4.602, 16.814, 19.69], [-2.635, 15.331, 19.69], [-6.57, 18.298, 19.69], [-5.258, 14.342, 19.69], [-3.947, 10.387, 19.69], [-9.193, 17.309, 19.69], [-7.881, 13.353, 19.69], [-3.947, 14.837, 21.71], [-7.881, 17.803, 21.71], [-6.57, 13.848, 21.71], [-1.324, 15.826, 21.71], [-10.504, 16.814, 21.71], [-5.258, 18.792, 21.71], [-1.979, 13.353, 21.71], [-5.914, 16.32, 21.71], [-4.602, 12.364, 21.71], [-7.225, 20.275, 21.71], [-8.537, 15.331, 21.71], [-3.291, 17.309, 21.71]]}, "structure_relaxed_by_DFT": {"cell_angstrom": [[3.935, 5.933, 0.0], [-7.869, 5.933, 0.0], [0.0, 0.0, 27.21]], "elements": ["Pt", "Pt", "Pt", "Pt", "Pt", "Pt", "Si", "Si", "Si", "Pt", "Pt", "Pt", "Pt", "Pt", "Pt", "Si", "Si", "Si", "Pt", "Pt", "Pt", "Pt", "Pt", "Pt", "Si", "Si", "Si", "Pt", "Pt", "Pt", "Pt", "Pt", "Pt", "Si", "Si", "Si", "Pt", "Pt", "Pt", "Pt", "Pt", "Pt", "Si", "Si", "Si", "Al", "Al", "Al", "Al", "Al", "Al", "Ni", "Ni", "Ni", "Ni", "Ni", "Ni", "Al", "Al", "Al", "Al", "Al", "Al", "Ni", "Ni", "Ni", "Ni", "Ni", "Ni", "Al", "Al", "Al", "Al", "Al", "Al", "Ni", "Ni", "Ni", "Ni", "Ni", "Ni", "Al", "Al", "Al", "Al", "Al", "Al", "Ni", "Ni", "Ni", "Ni", "Ni", "Ni"], "positions_angstrom": [[-5.905, 4.548, 5.615], [1.964, 4.548, 5.615], [-1.97, 4.548, 5.615], [-1.97, 7.312, 5.616], [-5.905, 7.312, 5.616], [1.964, 7.312, 5.616], [-3.938, 5.931, 5.5], [3.931, 5.931, 5.5], [-0.003, 5.931, 5.5], [-3.936, 7.428, 7.544], [-0.002, 1.495, 7.544], [-0.002, 7.428, 7.544], [-3.936, 10.369, 7.544], [-0.002, 4.436, 7.544], [-3.936, 4.436, 7.544], [-1.969, 8.898, 7.466], [1.966, 2.966, 7.466], [-1.969, 2.966, 7.466], [-5.902, 4.45, 9.503], [1.967, 4.45, 9.503], [-1.967, 4.45, 9.503], [-1.967, 7.416, 9.503], [-5.902, 7.416, 9.503], [-1.967, 1.483, 9.503], [-3.935, 5.933, 9.503], [0.0, 0.0, 9.503], [0.0, 5.933, 9.503], [-3.93, 7.368, 11.515], [-0.048, 1.462, 11.484], [0.037, 7.506, 11.43], [-3.974, 10.291, 11.43], [0.045, 4.47, 11.485], [-3.942, 4.496, 11.515], [-1.969, 8.898, 11.475], [1.939, 2.882, 11.503], [-1.943, 3.05, 11.503], [-5.993, 4.407, 13.437], [1.965, 4.268, 13.512], [-1.908, 4.62, 13.479], [-1.88, 7.456, 13.437], [-5.969, 7.242, 13.476], [1.971, 7.59, 13.511], [-3.938, 5.933, 13.575], [3.766, 5.826, 13.371], [0.163, 6.036, 13.372], [-3.321, 12.952, 15.627], [-7.252, 15.755, 15.468], [-5.909, 11.868, 15.579], [-8.508, 19.854, 15.468], [-9.845, 14.833, 15.505], [-4.568, 16.727, 15.632], [-2.618, 15.282, 15.761], [-6.617, 18.189, 15.62], [-5.272, 14.397, 15.758], [-3.914, 10.466, 15.453], [-9.143, 17.418, 15.62], [-7.9, 13.274, 15.453], [-3.945, 14.838, 17.658], [-7.879, 17.805, 17.608], [-6.602, 13.827, 17.595], [-1.286, 15.849, 17.596], [-10.499, 16.816, 17.565], [-5.258, 18.793, 17.564], [-1.944, 13.368, 17.589], [-5.946, 16.308, 17.59], [-4.602, 12.349, 17.597], [-7.216, 20.295, 17.526], [-8.542, 15.314, 17.527], [-3.285, 17.328, 17.598], [-3.289, 12.861, 19.612], [-7.223, 15.827, 19.612], [-5.912, 11.872, 19.612], [-8.535, 19.782, 19.612], [-9.846, 14.838, 19.612], [-4.6, 16.816, 19.612], [-2.633, 15.333, 19.612], [-6.567, 18.299, 19.612], [-5.256, 14.344, 19.612], [-3.944, 10.389, 19.612], [-9.19, 17.31, 19.612], [-7.879, 13.355, 19.612], [-3.944, 14.838, 21.632], [-7.879, 17.805, 21.632], [-6.567, 13.85, 21.632], [-1.321, 15.827, 21.632], [-10.502, 16.816, 21.632], [-5.256, 18.794, 21.632], [-1.977, 13.355, 21.632], [-5.912, 16.322, 21.632], [-4.6, 12.366, 21.632], [-7.223, 20.277, 21.632], [-8.535, 15.333, 21.632], [-3.289, 17.31, 21.632]]}, "notes_on_the_results": {"warnings": ["By PET-MAD's energies of known phases, these two would react, by 0.15 eV an atom. This is their contact before any new phase has grown."]}, "run_times": ["search of a film's placings with PET-MAD (93 atoms): 67 s on 16 vCPUs (AMD EPYC).", "r²SCAN+rVV10 relaxation of a slab, 5 runs (45 to 93 atoms): 37 to 191 s each on 16 vCPUs (Intel Xeon)."]}